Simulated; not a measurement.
{"formula": "Sr2GaSn2", "space_group": "C2/m", "property": "Bader charges", "method": {"name": "r²SCAN, with Bader's analysis of the density", "program": "our DFT code", "known_error": "In our tests on over 100 crystals, our DFT code's and VASP's mean charges of an element differed by 0.01 e in the median, and by about 0.3 e at most, in perchlorates, where our DFT code's match a calculation with all the electrons."}, "notes": ["Sites are numbered by element in the order of the structure's list, and are given only where an element's atoms differ by 0.05 e or more.", "A Bader charge is not an oxidation state: in a salt it's usually smaller, and in an alloy it also counts how the atoms share the space.", "Our own script averages the atoms' charges, and gives any maximum of the density on a bond between two like atoms of a non-metal or metalloid to those atoms.", "Electrons between the atoms, as in an electride, count as an atom's unless the density has a maximum there.", "The values leave out spin–orbit coupling."], "values": {"mean_charges_e": {"Sr": 1.33, "Ga": -0.44, "Sn": -1.11}, "charges_of_unlike_sites_e": {"Sn1": -0.83, "Sn2": -1.38}, "mean_basin_volumes_Å3": {"Sr": 21.8, "Ga": 26.0, "Sn": 41.1}}, "structure": {"cell": {"a": 12.255, "b": 4.82, "c": 11.489, "beta": 116.5}, "sites": [["Sr", "4i", 0.0015, 0, 0.1671], ["Sr", "4i", 0.1793, 0, 0.6086], ["Ga", "4i", 0.3068, 0, 0.1554], ["Sn", "4i", 0.3331, 0, 0.925], ["Sn", "4i", 0.4687, 0, 0.6127]], "relaxed_in": "r²SCAN", "starting_structure": "a calculated one from the Alexandria database"}, "ground_state": {"method": "r²SCAN", "program": "our DFT code", "energy_above_hull_meV_per_atom": 68, "magnetic_order": "none"}, "run_times": {"this_property": ["Our DFT code, r²SCAN single point with Bader charges (10 atoms, 300 k-points): 12 s on 16 vCPUs (AMD EPYC)."]}}